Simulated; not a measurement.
{"material": "amorphous SiO₂/largely crystalline HfO₂ with an oxide layer of 75% Li and 25% Eu", "family": "dipole layers between amorphous silica and largely crystalline hafnia", "design": {"dopant": "Li", "codopant": "Eu", "share": 25}, "added_cations_1e14_per_cm2": {"Eu": 1.81, "Li": 5.44}, "method": "Learned potentials made this structure. NEP89 quenched the two films, and PET-MAD relaxed them, and then, with every mass set to 25 u, melted the middle of the stack at 5000 K, held it at 3200 K for 4.5 ps, cooled it to 1400 K in 9 ps and then to 100 K, and relaxed it. r²SCAN in VASP at 420 eV (PAW, Γ point, dipole correction) then relaxed it for up to 12 steps, towards 0.12 eV/Å. Atoms tagged 0 stayed where the potentials put them, and those tagged 2 moved as one body. A threshold shift is the vacuum step of a blank, which is the same stack with a layer of HfO₂, less this stack's. The learned potential is poor for open 4f shells, so it melted Y in place of Eu, and only the DFT relaxation tells the two apart. There Eu is trivalent, with its 4f electrons held in the core, so their levels are left out of the gap. Our DFT code has no PAW file of Eu, Gd or Yb with 4f in the core, so VASP calculated these cells. The undoped ones are our DFT code's.", "check_against_measurements": "This method missed its check: for six elements, differences between mean shifts were 0.32 V off, where 0.25 was allowed and predicting no change gives 0.44. That supports a large change's direction, and not its size. The other quantities are unchecked. No measured shift was compared for Eu. No measured shift was compared for Li.", "limits": "There is no silicon channel, gate metal or fixed charge, and the layer was put at the interface by hand. The potentials have no explicit long-range electrostatics. PET-MAD's energies favour large dipoles more than r²SCAN's do, so it probably exaggerates differences between layers. The slab's free faces can set its gap. The melt's height is fixed by an assumed volume for each oxide, which the added thickness mostly repeats.", "note": "This is one small glass. Its step scatters from glass to glass by 0.6 to 1.2 V, depending on the layer, so only the mean of many is a prediction. A state's shares are of its weight inside VASP's PAW spheres, and another division would give other shares.", "zero_of_the_shifts": "The blank only adds HfO₂ to HfO₂, which should shift nothing, yet its vacuum step lies 0.26 ± 0.05 V from that of the stack with no layer, for an unknown cause. So the zero of these shifts is unsure by about that much, and those from the blank were mostly more negative than the measured ones.", "threshold_shift_of_all_cells_V": {"mean": -0.708, "standard_error": 0.075, "cells": 128, "mean_from_the_stack_with_no_layer": -0.443}, "r2SCAN": {"vacuum_step_hafnia_less_silica_eV": -1.808, "slab_gap_eV": 4.049, "highest_filled_state_shares": {"O": 0.91, "Si": 0.0, "Hf": 0.06, "Li": 0.0, "Eu": 0.03}, "lowest_empty_state_shares": {"O": 0.13, "Si": 0.0, "Hf": 0.87, "Li": 0.0, "Eu": 0.0}, "threshold_shift_V": 0.215, "largest_force_left_eV_per_angstrom": 0.251, "dopants": {"Eu": {"effective_coordination_number": 4.9, "oxygen_bond_angstrom": 2.287, "share_of_its_oxygens_on_Si": 0.55, "share_of_its_oxygens_on_Hf": 0.73}, "Li": {"effective_coordination_number": 2.92, "oxygen_bond_angstrom": 1.952, "share_of_its_oxygens_on_Si": 0.24, "share_of_its_oxygens_on_Hf": 0.88}}, "Si_O_Si_bridges": 41, "oxygens_on_one_Si": 14, "O_O_bonds": 0}, "structure_from_the_learned_potentials": {"cell_angstrom": [10.5, 10.5, 28.0], "elements": "O O O Si O Si O Si O O O Si Si O Si O Si O O Si O O O Si Si O O O Si Si O Si O Si O Si O Si O Si O O Si O Si O O O O Si O O O O O O O O O O Si O Si O Si O O O O O Si O O O O O Hf O Hf Hf Hf Hf O O O O Hf O O Hf O O Hf O O Hf O O Hf O O O Hf O O O O Hf O Hf Hf O O O Hf O Hf O Hf O Hf O O Hf O O O O O O O O O O Hf Hf O Hf O Hf O O Hf O Li Li Eu O O Li Eu O Li O Li Li O O", "tags": "00010110010111000001011011011100011010101001101101001010110000110101000111112111221121212222221222112111212122122211121211122221211211212212211211111111111111", "positions_angstrom": [[5.747, 2.725, 7.669], [1.735, 3.892, 5.7], [0.318, 4.396, 7.847], [6.147, 3.189, 9.188], [6.294, 5.914, 7.529], [3.5, 4.012, 10.766], [2.159, 3.899, 9.824], [0.259, 4.372, 6.219], [9.318, 0.576, 5.439], [8.957, 5.111, 12.803], [5.131, 6.697, 5.433], [9.869, 8.364, 11.284], [0.958, 4.85, 9.282], [10.156, 1.891, 12.358], [8.843, 1.992, 6.099], [10.344, 5.91, 5.816], [7.461, 5.685, 8.631], [9.013, 8.357, 6.078], [1.593, 8.544, 7.803], [6.751, 7.869, 10.636], [6.5, 4.325, 5.478], [5.786, 8.863, 9.712], [10.098, 9.74, 12.086], [5.953, 2.95, 6.08], [1.648, 7.905, 9.26], [5.891, 7.723, 11.996], [3.918, 0.04, 8.665], [10.299, 4.984, 10.431], [10.34, 5.416, 12.014], [4.326, 8.973, 8.994], [9.634, 3.344, 5.609], [9.035, 6.769, 6.28], [1.346, 0.962, 8.471], [9.5, 0.27, 16.171], [9.429, 5.605, 15.604], [6.416, 5.857, 5.9], [0.351, 8.448, 10.002], [2.049, 9.017, 6.32], [6.546, 2.087, 10.299], [10.226, 0.905, 8.502], [6.949, 6.422, 9.955], [4.352, 7.884, 7.772], [3.193, 3.701, 6.428], [1.65, 6.313, 9.125], [8.585, 4.964, 14.373], [0.735, 9.336, 5.463], [3.103, 8.362, 9.967], [3.542, 5.442, 11.558], [9.304, 1.963, 7.668], [6.584, 1.484, 11.808], [8.743, 6.346, 7.853], [9.842, 10.011, 7.775], [8.938, 3.375, 14.813], [4.4, 3.028, 5.515], [8.288, 8.345, 10.865], [3.531, 5.275, 6.909], [4.82, 3.902, 9.809], [3.409, 2.993, 12.049], [7.236, 1.981, 5.764], [2.794, 10.474, 6.428], [9.833, 9.723, 6.175], [7.792, 6.409, 5.325], [9.482, 0.682, 11.6], [7.858, 0.477, 11.837], [3.943, 6.858, 6.536], [9.711, 0.89, 10.008], [7.516, 4.09, 8.948], [10.397, 7.059, 12.089], [2.828, 7.73, 5.722], [3.059, 2.506, 7.55], [2.815, 0.906, 7.78], [6.775, 2.457, 13.118], [9.875, 0.29, 18.737], [5.222, 0.694, 12.223], [4.437, 3.699, 14.32], [10.463, 9.483, 16.441], [0.484, 5.67, 22.244], [3.98, 2.93, 17.08], [9.109, 4.161, 17.018], [0.532, 1.937, 18.518], [2.235, 8.334, 21.14], [7.483, 5.671, 22.244], [10.494, 1.588, 16.455], [8.591, 5.49, 18.296], [7.484, 6.923, 20.661], [5.759, 2.789, 19.063], [9.233, 8.334, 21.143], [2.306, 2.975, 19.044], [7.482, 4.199, 20.857], [5.73, 3.083, 21.147], [0.482, 9.449, 20.857], [9.232, 4.523, 22.672], [7.485, 0.418, 22.25], [7.481, 1.672, 20.669], [5.957, 8.924, 14.537], [0.483, 0.417, 22.251], [5.738, 9.771, 22.672], [2.233, 4.521, 22.674], [3.001, 4.783, 13.51], [2.186, 8.278, 18.99], [7.486, 9.452, 20.853], [7.358, 2.949, 16.85], [4.061, 7.284, 18.432], [7.044, 5.29, 14.564], [5.728, 1.715, 22.623], [5.74, 8.284, 19.102], [2.231, 6.963, 22.612], [0.388, 9.17, 18.415], [5.733, 6.966, 22.614], [3.982, 5.67, 22.243], [7.416, 1.904, 14.963], [3.98, 4.197, 20.854], [9.231, 9.769, 22.675], [9.235, 1.713, 22.623], [5.927, 9.532, 16.399], [9.365, 8.037, 18.982], [4.271, 1.832, 13.751], [2.23, 1.711, 22.625], [7.275, 7.026, 18.434], [5.73, 4.525, 22.669], [3.943, 1.586, 18.517], [3.644, 6.533, 14.149], [2.132, 0.59, 18.033], [2.231, 3.08, 21.149], [0.483, 6.922, 20.659], [3.983, 6.923, 20.659], [2.236, 9.768, 22.67], [9.014, 0.65, 14.651], [9.236, 6.964, 22.616], [5.586, 0.458, 18.016], [0.504, 3.903, 17.588], [0.483, 1.67, 20.667], [5.624, 1.003, 15.178], [7.23, 8.128, 16.828], [9.231, 3.082, 21.148], [2.437, 4.182, 17.03], [3.98, 1.671, 20.667], [5.736, 8.334, 21.14], [5.612, 5.928, 18.079], [3.985, 0.418, 22.25], [3.988, 9.45, 20.856], [7.962, 0.398, 16.83], [7.321, 1.629, 18.499], [0.483, 4.197, 20.857], [3.104, 7.255, 15.759], [3.938, 7.22, 11.433], [5.771, 6.884, 14.059], [9.086, 2.781, 18.897], [1.875, 4.075, 15.161], [5.99, 9.568, 12.836], [0.537, 2.45, 14.15], [4.25, 8.462, 16.791], [10.176, 6.151, 19.149], [1.016, 4.649, 12.803], [1.965, 0.445, 16.066], [5.654, 4.062, 17.581], [2.901, 6.041, 17.281], [2.491, 1.298, 14.419]]}, "structure_after_r2SCAN": {"cell_angstrom": [10.5, 10.5, 28.0], "elements": "O O O Si O Si O Si O O O Si Si O Si O Si O O Si O O O Si Si O O O Si Si O Si O Si O Si O Si O Si O O Si O Si O O O O Si O O O O O O O O O O Si O Si O Si O O O O O Si O O O O O Hf O Hf Hf Hf Hf O O O O Hf O O Hf O O Hf O O Hf O O Hf O O O Hf O O O O Hf O Hf Hf O O O Hf O Hf O Hf O Hf O O Hf O O O O O O O O O O Hf Hf O Hf O Hf O O Hf O Li Li Eu O O Li Eu O Li O Li Li O O", "tags": "00010110010111000001011011011100011010101001101101001010110000110101000111112111221121212222221222112111212122122211121211122221211211212212211211111111111111", "positions_angstrom": [[5.747, 2.725, 7.669], [1.735, 3.892, 5.7], [0.318, 4.396, 7.847], [6.117, 3.239, 9.16], [6.294, 5.914, 7.529], [3.475, 4.142, 10.702], [2.141, 3.967, 9.772], [0.259, 4.372, 6.219], [9.318, 0.576, 5.439], [8.885, 5.3, 12.629], [5.131, 6.697, 5.433], [9.876, 8.479, 11.27], [0.934, 4.913, 9.252], [10.045, 2.036, 12.262], [8.843, 1.992, 6.099], [10.344, 5.91, 5.816], [7.461, 5.685, 8.631], [9.013, 8.357, 6.078], [1.593, 8.544, 7.803], [6.772, 7.868, 10.686], [6.5, 4.325, 5.478], [5.772, 8.847, 9.764], [10.028, 9.84, 12.122], [5.953, 2.95, 6.08], [1.652, 7.967, 9.28], [5.981, 7.79, 12.096], [3.918, 0.04, 8.665], [10.251, 5.074, 10.363], [10.317, 5.554, 11.918], [4.336, 8.97, 9.001], [9.634, 3.344, 5.609], [9.035, 6.769, 6.28], [1.346, 0.962, 8.471], [9.33, 0.62, 16.058], [9.401, 5.94, 15.378], [6.416, 5.857, 5.9], [0.39, 8.598, 10.019], [2.049, 9.017, 6.32], [6.479, 2.077, 10.2], [10.226, 0.905, 8.502], [6.97, 6.437, 9.961], [4.352, 7.884, 7.772], [3.193, 3.701, 6.428], [1.604, 6.38, 9.13], [8.516, 5.262, 14.197], [0.735, 9.336, 5.463], [3.109, 8.391, 9.98], [3.487, 5.589, 11.457], [9.304, 1.963, 7.668], [6.518, 1.607, 11.739], [8.743, 6.346, 7.853], [9.842, 10.011, 7.775], [8.848, 3.69, 14.685], [4.4, 3.028, 5.515], [8.309, 8.392, 10.83], [3.531, 5.275, 6.909], [4.819, 3.998, 9.783], [3.355, 3.125, 11.978], [7.236, 1.981, 5.764], [2.794, 10.474, 6.428], [9.833, 9.723, 6.175], [7.792, 6.409, 5.325], [9.401, 0.764, 11.586], [7.77, 0.57, 11.825], [3.943, 6.858, 6.536], [9.671, 0.871, 9.993], [7.516, 4.09, 8.948], [10.459, 7.18, 12.051], [2.828, 7.73, 5.722], [3.059, 2.506, 7.55], [2.815, 0.906, 7.78], [6.713, 2.708, 12.936], [9.75, 0.719, 18.534], [5.149, 0.865, 12.2], [4.396, 3.956, 14.182], [10.361, 9.871, 16.285], [0.34, 6.132, 21.998], [3.875, 3.444, 16.92], [8.966, 4.544, 16.813], [0.395, 2.364, 18.294], [2.092, 8.797, 20.894], [7.339, 6.133, 21.998], [10.274, 1.981, 16.302], [8.419, 5.93, 18.026], [7.341, 7.385, 20.415], [5.623, 3.246, 18.851], [9.09, 8.796, 20.896], [2.159, 3.442, 18.822], [7.338, 4.661, 20.61], [5.587, 3.545, 20.9], [0.339, 9.912, 20.611], [9.088, 4.985, 22.426], [7.341, 0.881, 22.004], [7.338, 2.134, 20.423], [5.833, 9.481, 14.382], [0.34, 0.88, 22.005], [5.594, 10.234, 22.426], [2.09, 4.983, 22.428], [2.992, 5.064, 13.422], [2.07, 8.757, 18.77], [7.342, 9.914, 20.607], [7.237, 3.321, 16.674], [3.914, 7.764, 18.19], [6.979, 5.544, 14.46], [5.585, 2.177, 22.377], [5.622, 8.745, 18.838], [2.088, 7.425, 22.366], [0.251, 9.598, 18.244], [5.59, 7.428, 22.368], [3.838, 6.133, 21.996], [7.308, 2.274, 14.798], [3.836, 4.66, 20.608], [9.088, 10.232, 22.429], [9.091, 2.175, 22.377], [5.814, 10.009, 16.235], [9.187, 8.493, 18.746], [4.183, 2.08, 13.632], [2.087, 2.173, 22.379], [7.12, 7.442, 18.182], [5.587, 4.987, 22.422], [3.814, 2.066, 18.301], [3.572, 6.842, 14.012], [2.008, 1.058, 17.83], [2.088, 3.542, 20.903], [0.339, 7.384, 20.413], [3.84, 7.385, 20.413], [2.092, 10.231, 22.424], [8.801, 0.934, 14.543], [9.092, 7.426, 22.37], [5.418, 0.912, 17.854], [0.355, 4.312, 17.377], [0.339, 2.133, 20.421], [5.52, 1.429, 15.131], [6.977, 8.37, 16.456], [9.088, 3.545, 20.902], [2.3, 4.637, 16.914], [3.837, 2.134, 20.421], [5.592, 8.797, 20.894], [5.444, 6.384, 17.813], [3.842, 0.88, 22.004], [3.844, 9.913, 20.61], [7.796, 0.699, 16.749], [7.164, 2.062, 18.305], [0.34, 4.66, 20.611], [2.829, 7.671, 15.528], [4.003, 7.359, 11.601], [5.721, 7.307, 14.414], [8.945, 3.218, 18.691], [1.854, 4.441, 15.05], [6.009, 9.726, 12.615], [0.479, 2.761, 14.019], [4.118, 8.88, 16.519], [9.998, 6.602, 18.891], [0.984, 4.776, 12.71], [1.896, 0.642, 15.919], [5.532, 4.475, 17.304], [2.711, 6.513, 17.134], [2.428, 1.565, 14.353]]}, "run_times": ["melt and quench of 2 cells with the learned potential PET-MAD, 64 runs (158 atoms): 2,385 to 8,023 s each on 4 vCPUs (AMD EPYC, Intel Xeon).", "r²SCAN relaxation in VASP, 128 runs (158 atoms): 841 to 3,343 s each on 16 vCPUs (AMD EPYC, Intel Xeon).", "HSE06 single point in VASP, 4 runs (158 atoms): 1,158 to 1,667 s each on 16 vCPUs (AMD EPYC, Intel Xeon)."]}